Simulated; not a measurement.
{"material": "amorphous SiO₂/largely crystalline HfO₂ with an oxide layer of 75% La and 25% Nb", "family": "dipole layers between amorphous silica and largely crystalline hafnia", "design": {"dopant": "Nb", "codopant": "La", "share": 75}, "added_cations_1e14_per_cm2": {"La": 5.44, "Nb": 1.81}, "method": "Learned potentials made this structure. NEP89 quenched the two films, and PET-MAD relaxed them, and then, with every mass set to 25 u, melted the middle of the stack at 5000 K, held it at 3200 K for 4.5 ps, cooled it to 1400 K in 9 ps and then to 100 K, and relaxed it. r²SCAN at 500 eV (PAW, Γ point, dipole correction) then relaxed it for up to 12 steps, towards 0.12 eV/Å. Atoms tagged 0 stayed where the potentials put them, and those tagged 2 moved as one body. The undoped stacks' and crystalline oxides' values were calculated beforehand in the DFT code, with the same PAW files. A threshold shift is the vacuum step of a blank, which is the same stack with a layer of HfO₂, less this stack's.", "check_against_measurements": "This method missed its check: for six elements, differences between mean shifts were 0.32 V off, where 0.25 was allowed and predicting no change gives 0.44. That supports a large change's direction, and not its size. The other quantities are unchecked. No measured shift was compared for Nb.", "limits": "There is no silicon channel, gate metal or fixed charge, and the layer was put at the interface by hand. The potentials have no explicit long-range electrostatics. PET-MAD's energies favour large dipoles more than r²SCAN's do, so it probably exaggerates differences between layers. The slab's free faces can set its gap. The melt's height is fixed by an assumed volume for each oxide, which the added thickness mostly repeats.", "note": "This is one small glass. Its step scatters from glass to glass by 0.6 to 1.2 V, depending on the layer, so only the mean of many is a prediction. A state's shares are as the DFT code divides it among the atoms, and another division would give other shares.", "zero_of_the_shifts": "The blank only adds HfO₂ to HfO₂, which should shift nothing, yet its vacuum step lies 0.26 ± 0.05 V from that of the stack with no layer, for an unknown cause. So the zero of these shifts is unsure by about that much, and those from the blank were mostly more negative than the measured ones.", "threshold_shift_of_all_cells_V": {"mean": -0.548, "standard_error": 0.065, "cells": 128, "mean_from_the_stack_with_no_layer": -0.283}, "r2SCAN": {"vacuum_step_hafnia_less_silica_eV": -1.08, "slab_gap_eV": 3.388, "highest_filled_state_shares": {"O": 0.93, "Si": 0.0, "Hf": 0.03, "Nb": 0.0, "La": 0.03}, "lowest_empty_state_shares": {"O": 0.32, "Si": 0.0, "Hf": 0.03, "Nb": 0.61, "La": 0.03}, "threshold_shift_V": -0.504, "largest_force_left_eV_per_angstrom": 0.105, "dopants": {"La": {"effective_coordination_number": 5.52, "oxygen_bond_angstrom": 2.454, "share_of_its_oxygens_on_Si": 0.38, "share_of_its_oxygens_on_Hf": 0.54}, "Nb": {"effective_coordination_number": 4.77, "oxygen_bond_angstrom": 1.934, "share_of_its_oxygens_on_Si": 0.0, "share_of_its_oxygens_on_Hf": 0.7}}, "Si_O_Si_bridges": 44, "oxygens_on_one_Si": 8, "O_O_bonds": 0}, "structure_from_the_learned_potentials": {"cell_angstrom": [10.5, 10.5, 30.0], "elements": "O O Si O O O O Si O O O Si O O O Si O Si Si O O O O O O O Si O Si Si O O O Si O O Si O Si O Si O O O O Si O O Si O Si O O O O Si O O Si O O Si Si O O Si Si O Si Si O O O Hf O Hf O Hf Hf Hf Hf Hf O O O O O Hf O O O O O O O Hf O Hf O Hf O Hf O O Hf O Hf O Hf O O O Hf O O O O Hf O O O O O Hf O Hf Hf O O O Hf O Hf O O O O Hf O Hf O O O O Nb La O O La O O La O La La O O O O O Nb O O La O O", "tags": "0111011001111001111101001101100101010000011001100000110001111011000011011112221212222212111212112221222111221211112221221212112112111111222221211111111111111111111111", "positions_angstrom": [[8.967, 6.445, 8.539], [7.488, 9.279, 13.11], [2.322, 4.276, 12.299], [4.953, 6.626, 10.261], [9.405, 0.626, 8.425], [8.683, 5.728, 13.095], [9.23, 4.95, 10.654], [9.169, 3.607, 6.67], [5.308, 5.463, 5.711], [5.768, 2.517, 13.318], [8.294, 1.104, 14.37], [7.374, 9.258, 11.467], [3.717, 8.131, 12.055], [7.286, 8.563, 8.302], [1.901, 3.538, 7.952], [0.553, 0.233, 12.441], [8.31, 10.381, 10.777], [2.074, 4.36, 9.344], [9.611, 10.295, 9.802], [2.774, 9.487, 10.025], [4.008, 9.13, 7.791], [3.683, 4.621, 9.373], [6.119, 5.39, 8.143], [0.86, 5.498, 9.212], [5.869, 9.783, 11.139], [1.742, 5.919, 19.682], [3.455, 10.267, 8.787], [6.672, 4.506, 11.624], [2.352, 8.788, 11.422], [6.698, 5.622, 6.592], [3.082, 10.198, 5.629], [0.286, 0.24, 10.808], [2.336, 0.606, 7.963], [8.579, 10.028, 14.161], [7.866, 4.524, 6.245], [0.559, 1.674, 13.049], [9.377, 0.523, 6.798], [7.292, 7.122, 6.236], [1.704, 3.716, 6.349], [3.676, 7.601, 5.496], [1.979, 0.696, 6.368], [1.966, 9.918, 12.555], [5.509, 6.756, 13.106], [3.804, 6.419, 7.676], [4.608, 0.813, 9.31], [4.181, 1.933, 13.234], [6.438, 1.913, 10.855], [8.884, 2.026, 6.345], [8.414, 7.812, 9.213], [9.402, 3.874, 8.255], [4.685, 5.792, 8.867], [0.396, 0.261, 6.22], [1.854, 3.702, 10.826], [3.176, 3.187, 13.164], [2.661, 4.949, 5.786], [9.754, 5.168, 9.16], [0.123, 4.007, 5.987], [1.06, 4.741, 13.207], [6.754, 2.913, 12.077], [3.322, 5.542, 12.074], [7.758, 7.829, 10.741], [7.172, 8.71, 6.668], [8.3, 4.728, 11.928], [4.158, 1.108, 11.84], [8.358, 9.813, 6.299], [4.127, 9.036, 6.175], [3.829, 6.07, 6.093], [2.122, 2.226, 5.792], [4.484, 6.665, 11.862], [5.297, 0.762, 10.758], [5.762, 9.239, 6.002], [9.74, 8.75, 9.313], [3.504, 9.54, 16.82], [0.34, 4.606, 19.016], [9.506, 6.142, 19.356], [3.841, 9.441, 22.97], [0.339, 5.56, 24.449], [2.088, 1.605, 24.073], [3.806, 10.208, 19.055], [7.336, 4.197, 22.98], [5.679, 8.002, 20.456], [2.089, 6.857, 24.078], [9.079, 5.608, 22.498], [7.341, 8.005, 24.504], [9.076, 0.357, 22.486], [0.338, 8.003, 24.5], [3.76, 1.208, 20.585], [0.338, 4.194, 22.975], [8.732, 8.516, 18.333], [7.891, 0.854, 17.321], [7.186, 1.469, 20.291], [5.591, 8.327, 22.689], [6.139, 7.92, 15.87], [2.088, 5.606, 22.494], [3.859, 9.083, 20.881], [8.933, 7.89, 20.278], [7.336, 2.752, 24.502], [7.338, 9.443, 22.97], [9.085, 3.081, 22.686], [7.487, 4.947, 19.108], [9.088, 8.327, 22.686], [0.337, 9.442, 22.971], [7.333, 0.31, 24.444], [0.377, 3.656, 20.853], [6.962, 9.41, 16.997], [9.024, 3.523, 18.882], [9.084, 1.607, 24.072], [5.587, 3.081, 22.688], [1.952, 2.116, 20.272], [5.59, 5.609, 22.496], [5.606, 9.037, 18.732], [0.01, 1.282, 19.944], [3.648, 5.05, 19.148], [9.278, 6.791, 15.311], [3.84, 0.307, 24.443], [2.09, 3.078, 22.683], [0.339, 2.75, 24.495], [8.9, 2.335, 20.608], [5.586, 0.358, 22.484], [3.839, 8.002, 24.5], [7.454, 3.961, 20.888], [2.089, 8.328, 22.686], [0.689, 1.755, 16.244], [5.59, 6.856, 24.082], [5.991, 0.055, 15.702], [6.925, 1.938, 15.869], [5.586, 1.603, 24.073], [7.808, 5.97, 17.318], [3.359, 6.301, 17.46], [0.33, 0.31, 24.442], [5.412, 2.352, 20.112], [2.137, 3.514, 18.7], [2.207, 7.624, 20.592], [7.395, 9.06, 20.9], [5.21, 2.89, 16.103], [0.212, 5.401, 17.125], [7.335, 5.56, 24.46], [9.087, 6.858, 24.082], [3.835, 2.75, 24.502], [3.839, 4.194, 22.976], [2.086, 0.355, 22.49], [4.147, 6.62, 20.265], [3.838, 5.56, 24.452], [0.319, 8.468, 20.801], [2.511, 7.892, 16.9], [0.425, 6.986, 13.472], [2.514, 7.71, 15.027], [4.933, 1.336, 18.417], [3.3, 1.842, 16.544], [8.362, 3.109, 12.433], [7.954, 3.628, 15.435], [10.075, 2.996, 14.546], [2.162, 0.832, 18.626], [4.641, 9.01, 14.416], [10.292, 0.307, 17.654], [5.58, 4.178, 18.883], [8.604, 9.335, 15.625], [2.439, 8.571, 18.894], [3.766, 3.758, 20.761], [1.175, 7.706, 11.479], [9.544, 6.876, 17.108], [7.122, 6.664, 20.079], [0.593, 8.193, 17.035], [7.016, 5.845, 14.96], [3.802, 0.929, 14.406], [9.998, 9.749, 13.324]]}, "structure_after_r2SCAN": {"cell_angstrom": [10.5, 10.5, 30.0], "elements": "O O Si O O O O Si O O O Si O O O Si O Si Si O O O O O O O Si O Si Si O O O Si O O Si O Si O Si O O O O Si O O Si O Si O O O O Si O O Si O O Si Si O O Si Si O Si Si O O O Hf O Hf O Hf Hf Hf Hf Hf O O O O O Hf O O O O O O O Hf O Hf O Hf O Hf O O Hf O Hf O Hf O O O Hf O O O O Hf O O O O O Hf O Hf Hf O O O Hf O Hf O O O O Hf O Hf O O O O Nb La O O La O O La O La La O O O O O Nb O O La O O", "tags": "0111011001111001111101001101100101010000011001100000110001111011000011011112221212222212111212112221222111221211112221221212112112111111222221211111111111111111111111", "positions_angstrom": [[8.967, 6.445, 8.539], [7.512, 9.286, 13.068], [2.322, 4.301, 12.274], [4.956, 6.661, 10.217], [9.405, 0.626, 8.425], [8.702, 5.618, 13.075], [9.216, 4.945, 10.634], [9.169, 3.607, 6.67], [5.308, 5.463, 5.711], [5.803, 2.439, 13.275], [8.266, 1.174, 14.234], [7.364, 9.259, 11.439], [3.672, 8.15, 11.976], [7.286, 8.563, 8.302], [1.901, 3.538, 7.952], [0.582, 0.316, 12.405], [8.291, 10.378, 10.744], [2.074, 4.358, 9.342], [9.613, 10.302, 9.797], [2.732, 9.499, 9.992], [4.008, 9.13, 7.791], [3.684, 4.622, 9.37], [6.119, 5.39, 8.143], [0.86, 5.498, 9.212], [5.846, 9.786, 11.16], [1.653, 5.907, 19.324], [3.455, 10.267, 8.787], [6.652, 4.466, 11.632], [2.303, 8.82, 11.386], [6.698, 5.622, 6.592], [3.082, 10.198, 5.629], [0.278, 0.303, 10.779], [2.336, 0.606, 7.963], [8.588, 10.108, 14.066], [7.866, 4.524, 6.245], [0.628, 1.756, 13.014], [9.377, 0.523, 6.798], [7.292, 7.122, 6.236], [1.704, 3.716, 6.349], [3.676, 7.601, 5.496], [1.979, 0.696, 6.368], [1.975, 9.963, 12.511], [5.494, 6.798, 12.99], [3.804, 6.419, 7.676], [4.608, 0.813, 9.31], [4.178, 1.965, 13.181], [6.455, 1.89, 10.794], [8.884, 2.026, 6.345], [8.414, 7.812, 9.213], [9.402, 3.874, 8.255], [4.685, 5.792, 8.867], [0.396, 0.261, 6.22], [1.851, 3.693, 10.818], [3.242, 3.268, 13.137], [2.661, 4.949, 5.786], [9.754, 5.168, 9.16], [0.123, 4.007, 5.987], [1.078, 4.771, 13.192], [6.775, 2.858, 12.03], [3.291, 5.576, 11.992], [7.746, 7.823, 10.733], [7.172, 8.71, 6.668], [8.288, 4.677, 11.885], [4.136, 1.167, 11.777], [8.358, 9.813, 6.299], [4.127, 9.036, 6.175], [3.829, 6.07, 6.093], [2.122, 2.226, 5.792], [4.439, 6.7, 11.787], [5.294, 0.764, 10.745], [5.762, 9.239, 6.002], [9.738, 8.751, 9.32], [3.459, 9.497, 16.542], [0.261, 4.581, 18.65], [9.441, 6.112, 19.053], [3.754, 9.442, 22.62], [0.252, 5.561, 24.1], [2.001, 1.606, 23.724], [3.735, 10.203, 18.747], [7.249, 4.198, 22.63], [5.597, 7.978, 20.147], [2.002, 6.858, 23.728], [8.992, 5.608, 22.149], [7.254, 8.006, 24.155], [8.99, 0.358, 22.137], [0.252, 8.004, 24.151], [3.672, 1.198, 20.287], [0.251, 4.195, 22.626], [8.67, 8.496, 18.094], [7.793, 0.918, 17.161], [7.096, 1.474, 20.016], [5.504, 8.328, 22.34], [6.12, 7.98, 15.684], [2.001, 5.607, 22.145], [3.776, 9.074, 20.55], [8.846, 7.828, 20.024], [7.249, 2.753, 24.153], [7.251, 9.444, 22.62], [8.998, 3.082, 22.337], [7.403, 4.93, 18.793], [9.001, 8.328, 22.336], [0.25, 9.443, 22.622], [7.246, 0.311, 24.095], [0.297, 3.652, 20.513], [6.914, 9.467, 16.809], [8.938, 3.513, 18.55], [8.997, 1.608, 23.723], [5.5, 3.082, 22.339], [1.866, 2.104, 19.966], [5.503, 5.61, 22.147], [5.529, 9.043, 18.452], [-0.066, 1.266, 19.659], [3.573, 5.042, 18.83], [9.1, 6.951, 15.097], [3.753, 0.308, 24.093], [2.003, 3.079, 22.334], [0.252, 2.751, 24.146], [8.815, 2.337, 20.273], [5.499, 0.359, 22.135], [3.752, 8.003, 24.151], [7.383, 3.958, 20.57], [2.002, 8.328, 22.336], [0.576, 1.857, 16.099], [5.503, 6.857, 23.733], [5.983, 0.085, 15.47], [6.816, 1.992, 15.696], [5.499, 1.604, 23.723], [7.695, 5.998, 17.072], [3.343, 6.272, 17.154], [0.243, 0.311, 24.093], [5.324, 2.354, 19.823], [2.078, 3.502, 18.37], [2.124, 7.597, 20.258], [7.31, 9.036, 20.575], [5.094, 2.959, 15.874], [0.076, 5.364, 16.769], [7.248, 5.561, 24.111], [9.0, 6.859, 23.732], [3.748, 2.751, 24.153], [3.752, 4.195, 22.627], [1.998, 0.356, 22.14], [4.054, 6.608, 19.945], [3.751, 5.561, 24.102], [0.24, 8.444, 20.482], [2.466, 7.862, 16.622], [0.412, 7.016, 13.432], [2.474, 7.674, 14.761], [4.86, 1.34, 18.13], [3.127, 1.97, 16.337], [8.39, 3.049, 12.312], [7.845, 3.67, 15.289], [10.003, 3.11, 14.454], [2.081, 0.818, 18.326], [4.613, 9.08, 14.239], [10.206, 0.282, 17.381], [5.502, 4.166, 18.599], [8.646, 9.458, 15.544], [2.347, 8.566, 18.583], [3.668, 3.751, 20.452], [1.11, 7.762, 11.436], [9.442, 6.901, 16.868], [7.035, 6.635, 19.782], [0.546, 8.132, 16.727], [6.891, 5.866, 14.768], [3.74, 0.944, 14.307], [10.01, 9.835, 13.254]]}, "run_times": ["melt and quench of 2 cells with the learned potential PET-MAD, 64 runs (166 atoms): 2,450 to 6,468 s each on 4 vCPUs (AMD EPYC, Intel Xeon).", "r²SCAN relaxation, 128 runs (166 atoms): 124 to 1,191 s each on 16 vCPUs (AMD EPYC, Intel Xeon).", "HSE06 single point, 4 runs (166 atoms): 526 to 824 s each on 16 vCPUs (AMD EPYC, Intel Xeon)."]}